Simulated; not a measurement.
{"formula": "Sr3ScRhO6", "space_group": "R-3c", "property": "large polarons", "method": {"name": "r²SCAN, by Fröhlich's model and Feynman's solution of it, from the band masses, the Born charges and the vibrations at Γ", "program": "dft", "known_error": "In our tests on six simple semiconductors and halides, the electrons' coupling lay within 20% of the value that follows from measurements in five (listed by Devreese, arXiv:cond-mat/0004497) and was half of it in CuCl (whose measured phonon we took from memory), and holes, edges of d or f bands and compounds of Pb, Bi or Po weren't tested."}, "notes": ["Masses are in electron masses, at the polar phonons' energy from each band edge, and α is the Fröhlich coupling. The model leaves out short-range forces, which can trap a carrier whatever its α.", "Here k is in the reciprocal vectors of the cell that is given.", "The remaining notes are on the crystal's structure and ground state.", "In our tests on compounds of Rh, Ir, Pd, Pt or Au with oxygen or a halogen, the gap in r²SCAN was typically 30 to 50% narrower than HSE06's, which may itself be too wide."], "values": {"electron_frohlich_coupling": 6.3, "electron_polaron_binding_meV": null, "electron_polaron_mass_m_e": null, "hole_frohlich_coupling": 3.65, "hole_polaron_binding_meV": 212, "hole_polaron_mass_m_e": 5.8, "mean_longitudinal_polar_phonon_meV": 56}, "structure": {"cell": {"a": 9.681, "c": 11.036}, "sites": [["Sr", "18e", 0.3695, 0, 0.25], ["Sc", "6a", 0, 0, 0.25], ["Rh", "6b", 0, 0, 0], ["O", "36f", 0.0206, 0.1733, 0.381]], "relaxed_in": "r²SCAN", "starting_structure": "a calculated one from the Materials Project"}, "ground_state": {"method": "r²SCAN", "program": "dft", "energy_above_hull_meV_per_atom": 0, "magnetic_order": "none"}, "notes_on_the_results": {"notes": ["ε∞ is 4.50 and ε₀ is 13.2, and 1/ε∞ − 1/ε₀, as a mean over directions, is 0.147. The longitudinal polar modes that screen most lie between 29 and 79 meV.", "Electrons, at a point near k = (0.33, 0.03, 0.15): the conductivity mass is 5.6, and α uses ⟨√m⟩² = 7.1. Summed over the polar modes, α is 6.30, and with a mean phonon of 56 meV the length √(ħ/2mω) is 3.1 Å. The polaron is bound by 395 meV, and its mass is 76. With the band's anisotropy, the coupling adds to the polaron's mass, to first order, as α = 7.81 would in a round band. By direction and band, the masses run from about 2.0 to 17 or more, so one mass stands for them only roughly. The polaron's binding and mass count as no value, since so strongly coupled a carrier may well trap itself and hop, which a large polaron's model doesn't describe. At Γ the conduction bands are within 0.03 eV of this edge, which a parabola with that conductivity mass wouldn't be, so the electrons' values are rough.", "Holes, at Γ: the conductivity mass is 2.4, and α uses ⟨√m⟩² = 2.3. Summed over the polar modes, α is 3.65, and with a mean phonon of 55 meV the length √(ħ/2mω) is 5.4 Å. The polaron is bound by 212 meV, and its mass is 5.8. So heavy a carrier, with so short a length, may really be a small polaron, which this model doesn't describe. Another valley at the zone-boundary point k = (0.5, 0.5, 0), 0.10 eV further from the gap, is left out.", "Each band within 0.12 eV of an edge is calculated out to 0.4 Å⁻¹ from it, and interpolated smoothly between the calculated directions. The conductivity mass is from the carriers' mean squared speed in those bands, by Boltzmann's weights. Their kT is set to two fifths of the phonons' energy, so that a parabolic band's current would be carried at that energy.", "For the coupling and the range of masses, a band is taken as a parabola in each direction, which understates α and the polaron's mass where it flattens further out. Where it doesn't reach the phonons' energy, the parabola is fitted where it comes nearest to that, and is rough. In the coupling, a split-off band counts by its Boltzmann factor at 300 K, or is left out if it's over 0.04 eV away and flat in some direction. A polaron's mass is the conductivity mass times the factor that Feynman's whole solution gives for the ellipsoid that best fits its band."]}, "run_times": {"this_property": ["r²SCAN DFPT Γ-point phonons, permittivity and Born charges with their ground state (22 atoms, 54 k-points, 54-point k-mesh for the density and further k-points of its own for the field's response): 48 s on 16 vCPUs (AMD EPYC).", "r²SCAN single point with band energies, 2 runs (22 atoms, 32 k-points): 9 s (bands at 56 k-points) and 25 s (bands at 393 k-points) on 16 vCPUs.", "r²SCAN single point with band energies, 4 runs (22 atoms, 32 k-points): from 8 s to 10 s (both of those: bands at 6 k-points) on 4 vCPUs (AMD EPYC), summing to 37 s.", "Together these used 24 vCPU-minutes."]}}